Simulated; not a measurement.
{"formula": "SrSnO3", "space_group": "Pnma", "property": "core-level shift in X-ray photoemission", "of": {"line": "Sn 3d", "reference": "white tin, in space group 141"}, "method": {"name": "r²SCAN without spin–orbit coupling, with a core electron taken out of one atom in a supercell of 80 atoms, and the valence electrons relaxed (ΔSCF). Our own script subtracts the reference crystal's result", "program": "VASP 6.6.1, with our DFT code and pydefect 0.10.1 for a charged supercell's images", "known_error": "In our tests on 16 lines of oxides with a gap, 11 shifts were 0.4 to 1.5 eV above the measured ones, by 1.1 on average, and the others, which were Ti's and those of the narrow-gap Bi₂O₂Se, were up to 0.8 below them."}, "notes": ["The hole leaves the supercell charged. The screening part includes a correction of +0.51 eV for its periodic images, with the electrons' permittivity of 4.0 that our DFT code gives in r²SCAN.", "Counted from the valence band's top, as the known error's measurements of such crystals are too, a shift tells as much of that top as of the atom's charge. Counted from the Fermi level, as most spectra are, the line would lie higher by up to that top's real distance from the conduction band. The top is r²SCAN's, whose error differs between kinds of state, so a small shift between two crystals with unlike tops may be the functional's.", "A positive shift is a higher binding energy than the reference's. The initial-state part is from the level's depth in the ground state, and the screening part is positive where the hole is screened less well than in the reference. Satellites, vibrations and surfaces are left out.", "The level's depth is from the crystal's own cell, and the screening part from two runs of the supercell with the same settings, with the hole and without. There the hole's atom is a species of its own, and the others may have softer PAW files.", "The reference was calculated at its measured structure.", "The remaining notes are on the crystal's structure and ground state.", "The gap in r²SCAN is typically 20 to 30% too narrow, by our tests."], "structure": {"cell": {"a": 5.73, "b": 8.087, "c": 5.721}, "sites": [["Sr", "4c", 0.0268, 0.25, 0.4944], ["Sn", "4a", 0, 0, 0], ["O", "4c", 0.4865, 0.25, 0.5673], ["O", "8d", 0.2178, 0.5354, 0.7174]], "relaxed_in": "r²SCAN", "starting_structure": "a measured one from the Crystallography Open Database"}, "values": {"binding_energy_from_the_valence_band_top_eV": 484.26, "binding_energy_shift_eV": -0.64, "initial_state_part_eV": -2.41, "screening_part_eV": 1.77, "counted_from": "the valence band's top", "reference_counted_from": "the Fermi level"}, "ground_state": {"method": "r²SCAN", "program": "our DFT code", "energy_above_hull_meV_per_atom": 0, "magnetic_order": "none"}, "run_times": {"this_property": ["Our DFT code, r²SCAN DFPT permittivity and Born charges with their ground state (20 atoms, 72 k-points, further k-points of its own for the field's response): 18 s on 16 vCPUs (AMD EPYC).", "pydefect, image-charge correction: 1 s on 4 vCPUs (Intel Xeon).", "Its runs, timed or not, include those on its reference."]}}